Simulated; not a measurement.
{"formula": "SrCa4Te5", "space_group": "I4/mmm", "property": "lattice thermal conductivity", "of": {"temperature_K": 300}, "method": {"name": "the phonons' Boltzmann equation with three-phonon, four-phonon and isotope scattering, and wave-like tunnelling between branches, on forces from r²SCAN+rVV10", "program": "The DFT code, phono3py 4.13 and FourPhonon 1.3, with our own scripts for the force constants", "known_error": "In our test of r²SCAN near 300 K on 44 crystals that are bonded in three dimensions, it lay typically 13% above single crystals' measured values and 50% above polycrystals', and one in ten was off by a factor of 2."}, "notes": ["Sr and Ca are ordered here on sites with like surroundings, over which a real sample may mix them at random. The conductivity is the ordered model's. Scattering by disorder is left out, so the disordered alloy's may be several times lower, above all where it mixes unlike masses.", "The conductivity is a mean over directions, for the perfect lattice as it is at 0 K, whether or not that survives to this temperature.", "The force constants were fitted to the forces in 82 randomly displaced supercells, with Born charges found by perturbation theory with r²SCAN.", "The strongest bonds set the cubic forces' share, which says little of a loosely held atom.", "The carriers' medians are weighted by the heat that each mode carries, and that of the free path needn't be the product of the other two. These medians follow whichever modes still carry the heat, so more scattering can raise them.", "Branches are counted from the lowest at each wavevector.", "The phonons' mesh has 1,014 wavevectors, and a listed mode's share of the heat is that of all its equivalent wavevectors together. The modes nearest Γ also stand for the longer waves that the mesh misses, so their shares, and those of the lowest frequencies, depend on the mesh.", "Tunnelling between branches is in the conductivity, and is left out of the shares of the heat and of the medians.", "An element's sites are numbered in the order in which the structure lists them.", "Wavevectors q are in the reciprocal axes of the conventional cell.", "The values leave out spin–orbit coupling.", "The remaining notes are on the crystal's structure and ground state.", "The gap in r²SCAN+rVV10 is typically 20 to 30% too narrow, by our tests.", "With spin–orbit coupling a gap in r²SCAN+rVV10 is usually too narrow, so it needn't be nearer the real one than the gap without."], "values": {"conductivity_W_per_m_K": 7.8, "conductivity_by_axis_W_per_m_K": {"a": 8.9, "b": 8.9, "c": 5.7}, "isotopically_pure_conductivity_W_per_m_K": 8.0, "conductivity_in_100_nm_grains_W_per_m_K": 4.3, "conductivity_by_axis_within_one_100_nm_grain_W_per_m_K": {"a": 5.2, "b": 5.2, "c": 2.6}, "frequency_below_which_heat_is_carried_in_100_nm_grains_cm-1": {"50%": 66, "90%": 103}, "percent_of_heat_by_the_lowest_three_branches_in_100_nm_grains": 37, "lattice_thermal_diffusivity_mm2_per_s": 6.4, "isochoric_heat_capacity_MJ_per_m3_K": 1.22, "heat_carriers": {"median_free_path_nm": 46, "median_speed_km_per_s": 1.9, "median_lifetime_ps": 25, "percent_of_heat_capacity_that_carries_half_the_heat": 2.4}, "frequency_below_which_heat_is_carried_cm-1": {"50%": 45, "90%": 93}, "percent_of_heat_by_frequency_cm-1": {"0 to 20": 22, "20 to 40": 23, "40 to 60": 19, "60 to 80": 18, "80 to 100": 11, "100 to 120": 4, "over 120": 3}, "percent_of_heat_by_branch": {"1": 30, "2": 15, "3": 13, "4": 5, "5": 5, "6": 3, "7 to 30": 28}, "modes_that_carry_the_most_heat": [{"branch": 1, "at": "q = (1/13, 0, 0)", "equivalent_wavevectors": 4, "frequency_cm-1": 12, "speed_km_per_s": 2.1, "lifetime_ps": 970, "percent_of_heat": 5.8}, {"branch": 3, "at": "q = (1/13, 0, 1/3)", "equivalent_wavevectors": 8, "frequency_cm-1": 25, "speed_km_per_s": 3.8, "lifetime_ps": 140, "percent_of_heat": 4.3}, {"branch": 1, "at": "q = (1/13, 1/13, 1/3)", "equivalent_wavevectors": 8, "frequency_cm-1": 17, "speed_km_per_s": 1.9, "lifetime_ps": 500, "percent_of_heat": 3.6}, {"branch": 1, "at": "q = (0, 0, 1/3)", "equivalent_wavevectors": 2, "frequency_cm-1": 7, "speed_km_per_s": 2.0, "lifetime_ps": 1800, "percent_of_heat": 2.6}, {"branch": 2, "at": "q = (0, 0, 1/3)", "equivalent_wavevectors": 2, "frequency_cm-1": 7, "speed_km_per_s": 2.0, "lifetime_ps": 1800, "percent_of_heat": 2.6}, {"branch": 1, "at": "q = (1/13, 1/13, 0)", "equivalent_wavevectors": 4, "frequency_cm-1": 16, "speed_km_per_s": 1.9, "lifetime_ps": 590, "percent_of_heat": 2.4}, {"branch": 2, "at": "q = (1/13, 1/13, 0)", "equivalent_wavevectors": 4, "frequency_cm-1": 16, "speed_km_per_s": 1.9, "lifetime_ps": 530, "percent_of_heat": 2.2}, {"branch": 1, "at": "q = (1/13, 1/13, 2/3)", "equivalent_wavevectors": 8, "frequency_cm-1": 21, "speed_km_per_s": 1.9, "lifetime_ps": 340, "percent_of_heat": 2.0}], "heat_capacity_weighted_anharmonic_linewidth_percent_of_frequency": 1.4, "cubic_forces_at_classical_thermal_displacements_percent_of_harmonic": 20, "four_phonon_percent_of_heat_carrying_phonons_scattering": 11, "tunnelling_percent_of_conductivity": 2}, "structure": {"cell": {"a": 4.542, "c": 32.041}, "sites": [["Sr", "2a", 0, 0, 0], ["Ca", "4e", 0, 0, 0.2011], ["Ca", "4e", 0, 0, 0.3987], ["Te", "2b", 0, 0, 0.5], ["Te", "4e", 0, 0, 0.1026], ["Te", "4e", 0, 0, 0.2997]], "relaxed_in": "r²SCAN+rVV10", "starting_structure": "a calculated one from the Alexandria database"}, "ground_state": {"method": "r²SCAN+rVV10", "program": "dft", "energy_above_hull_meV_per_atom": 11, "magnetic_order": "none"}, "notes_on_the_results": {"notes": ["The conductivity would be 14% higher without four-phonon scattering, and 1% lower in the relaxation-time approximation.", "Our own correction for the longest sound waves, which phono3py's mesh samples poorly, gives 8% of the conductivity.", "The grains' walls are taken to scatter every phonon. The conductivity in grains includes 0.19 W/(m K) of tunnelling, which was calculated again with the walls' scattering added to the modes' widths. The values by axis within one grain include tunnelling.", "By the fitted force constants, the lowest optical mode at Γ is 36 cm⁻¹, moving the atoms mostly perpendicular to c, with 67% of its kinetic energy on Te (36% on Te3 and 31% on Te1), 22% on Sr and 11% on Ca (11% on Ca1); and the lowest mode of the waves that double the cell, at the zone-boundary point q = (0, 0, 1), is 21 cm⁻¹, moving the atoms mostly perpendicular to c, with 68% of its kinetic energy on Te (33% on Te2 and 30% on Te1), 21% on Sr and 12% on Ca (10% on Ca2). Under 40 cm⁻¹ the fit can be off by tens of cm⁻¹, and can hide a weak instability. A mode can be low because its atoms are heavy, so these shares needn't show which atom is held most loosely.", "A separate calculation of its harmonic spectrum, by frozen waves, found no imaginary mode at its own wavevectors."]}, "run_times": {"this_property": ["Drawing of randomly displaced supercells: 1 s on 4 vCPUs (AMD EPYC).", "r²SCAN+rVV10 single point, 86 runs: from 8 s (30 atoms, 6 k-points) to 46 s (50 atoms, 18 k-points) on 16 vCPUs, summing to 19 min.", "r²SCAN DFPT permittivity and Born charges with their ground state (10 atoms, 49 k-points, further k-points of its own for the field's response): 31 s on 16 vCPUs (AMD EPYC).", "phono3py and FourPhonon, phonon Boltzmann transport with three-phonon scattering and randomly sampled four-phonon processes, after a fit of force constants to given forces (10 atoms, 1,014 three-phonon q-points): 4.2 min on 16 vCPUs (AMD EPYC).", "Together these used 6.3 vCPU-hours."]}}